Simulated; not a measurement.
{"formula": "Ba3HfSn2O9", "space_group": "P-3m1", "property": "electronic permittivity and Born charges", "method": {"name": "HSE06 perturbation theory, with the ions held, on the structure from r²SCAN", "program": "dft", "known_error": "In our tests of HSE06 on 19 crystals without moments, the electronic permittivity was typically 2% from the measured one, and at worst 35% too low."}, "notes": ["The indices and the reflectance, at normal incidence, hold well below the gap and above the vibrations, and the polarisability is by Clausius and Mossotti's relation. A single permittivity is a mean over directions, and the single index and the reflectance follow from the mean electronic permittivity. The principal indices are listed lowest first, and the birefringence is their spread.", "Tensors have x along a and y in the plane of a and b, and a Born tensor is that of the atom at its site's listed position, with a row for each direction of the field. An element's sites are numbered in the structure's order.", "The structure's stability wasn't tested in HSE06.", "The values leave out spin–orbit coupling.", "The remaining notes are on the crystal's structure and ground state.", "The gap in r²SCAN is typically 20 to 30% too narrow, by our tests."], "structure": {"cell": {"a": 5.862, "c": 7.181}, "sites": [["Ba", "1a", 0, 0, 0], ["Ba", "2d", "1/3", "2/3", 0.3303], ["Hf", "1b", 0, 0, 0.5], ["Sn", "2d", "1/3", "2/3", 0.833], ["O", "3e", 0.5, 0, 0], ["O", "6i", 0.1671, 0.8329, 0.6673]], "relaxed_in": "r²SCAN", "starting_structure": "a calculated one from the Alexandria database"}, "values": {"electronic_permittivity": 4.05, "refractive_index": 2.01, "principal_refractive_indices": [2.013, 2.013, 2.013], "birefringence": 0.001, "reflectance_below_the_gap": 0.113, "electronic_polarisability_Å3_per_formula_unit": 25.7, "electronic_permittivity_tensor": [[4.05, 0, 0], [0, 4.05, 0], [0, 0, 4.05]], "born_charges_e": [{"site": "Ba1", "mean": 2.75, "tensor": [[2.71, 0, 0], [0, 2.71, 0], [0, 0, 2.82]]}, {"site": "Ba2", "mean": 2.75, "tensor": [[2.76, 0, 0], [0, 2.76, 0], [0, 0, 2.71]]}, {"site": "Hf", "mean": 5.45, "tensor": [[5.44, 0, 0], [0, 5.44, 0], [0, 0, 5.45]]}, {"site": "Sn", "mean": 4.55, "tensor": [[4.55, 0, 0], [0, 4.55, 0], [0, 0, 4.54]]}, {"site": "O1", "mean": -2.42, "tensor": [[-1.99, 0, 0], [0, -2.86, -0.57], [0, -0.61, -2.42]]}, {"site": "O2", "mean": -2.59, "tensor": [[-2.89, 0.52, -0.76], [0.52, -2.28, 0.44], [-0.74, 0.43, -2.59]]}]}, "ground_state": {"method": "r²SCAN", "program": "dft", "energy_above_hull_meV_per_atom": 0, "magnetic_order": "none"}, "run_times": {"this_property": ["HSE06 single point (15 atoms, 18 k-points): 11 s on 16 vCPUs (AMD EPYC).", "HSE06 DFPT permittivity and Born charges with their ground state (15 atoms, 18 k-points, further k-points of its own for the field's response): 67 s on 16 vCPUs (AMD EPYC).", "Together these used 21 vCPU-minutes."]}}